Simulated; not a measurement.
{"formula": "Y3Sc3IrTe2", "space_group": "P-62m", "property": "magnetic ground state among collinear orders", "method": {"name": "r²SCAN", "program": "dft", "known_error": "On metals with no moment on V to Ni or in an f shell in our tests, it told rightly whether a magnet has a net moment or is an antiferromagnet in 4 of 7, gave moments to 7 of 18 that have no magnetic order, and made weak magnets' moments several times too large. Its competing phases and elements may have used one too. Put on one zero, their energies agreed within 0.13 meV per atom in nine of ten, but about one magnetic run in fifty ended in another state."}, "notes": ["The moments are spins alone, and a site's is that within a sphere whose radius is about 0.4 of its atom's shortest bond.", "The values with spin–orbit coupling rest on a further run, with no atom moved and the spins started along c. All the others leave it out.", "The polarisation is averaged over about 0.1 eV."], "caution": "Some of these results are doubtful; see the notes after them.", "values": {"magnetic_order": "ferromagnetic", "kind_of_order_is_decided_in_this_method": false, "net_moment_μB_per_formula_unit": 1.15, "magnetisation_T": 0.061, "site_moments_μB": {"Y": 0.07, "Sc": 0.11, "Ir": 0.06}, "spin_polarisation_at_fermi_level_percent": 2, "with_spin_orbit": {"net_spin_moment_μB_per_formula_unit": 1.21}, "without_it_on_the_same_k_points": {"net_spin_moment_μB_per_formula_unit": 1.38}, "list_of_orders": [{"order": "parallel spins", "energy_meV_per_magnetic_atom": 0}, {"order": "no moments", "energy_meV_per_magnetic_atom": 2.3}]}, "structure": {"cell": {"a": 7.971, "c": 4.021}, "sites": [["Y", "3f", 0.3898, 0, 0], ["Sc", "3g", 0.7705, 0, 0.5], ["Ir", "1a", 0, 0, 0], ["Te", "2d", "1/3", "2/3", 0.5]], "relaxed_in": "r²SCAN", "starting_structure": "a calculated one from the Open Quantum Materials Database"}, "ground_state": {"method": "r²SCAN", "program": "dft", "energy_above_hull_meV_per_atom": 8}, "notes_on_the_results": {"notes": ["By their coarse meshes of k-points, the list's energies can be several meV off.", "The magnetic order is undecided, since the lowest states are too close to rank with confidence. One of them has no moments, and the values are for another. The pairs that Te bridges at over 140° are Sc–Te–Y at 5.96 Å (141°). DFT often gives a metal weak moments that the real one lacks, so this one's may not be real.", "No state is clearly lower than this one, of those found from seven collinear starts. The list's distances and energies, per Y or Sc or Ir atom, are from rougher runs with fewer k-points, on the structure relaxed from parallel spins. With the full k-points, and relaxed only where that promised a gain, the best other state lies 3.7 meV per Y or Sc or Ir atom higher. One rougher run, whose opposed spins are slight within the atomic spheres, ended 1.1 meV per Y or Sc or Ir atom above parallel spins, and isn't counted among the other states."]}}